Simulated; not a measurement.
{"material": "amorphous SiO₂/largely crystalline HfO₂ with an oxide layer of 75% Rb and 25% Ge", "family": "dipole layers between amorphous silica and largely crystalline hafnia", "design": {"dopant": "Rb", "codopant": "Ge", "share": 25}, "added_cations_1e14_per_cm2": {"Ge": 1.81, "Rb": 5.44}, "method": "Learned potentials made this structure. NEP89 quenched the two films, and PET-MAD relaxed them, and then, with every mass set to 25 u, melted the middle of the stack at 5000 K, held it at 3200 K for 4.5 ps, cooled it to 1400 K in 9 ps and then to 100 K, and relaxed it. r²SCAN at 500 eV (PAW, Γ point, dipole correction) then relaxed it for up to 12 steps, towards 0.12 eV/Å. Atoms tagged 0 stayed where the potentials put them, and those tagged 2 moved as one body. The undoped stacks' and crystalline oxides' values were calculated beforehand in the DFT code, with the same PAW files. A threshold shift is the vacuum step of a blank, which is the same stack with a layer of HfO₂, less this stack's.", "check_against_measurements": "This method missed its check: for six elements, differences between mean shifts were 0.32 V off, where 0.25 was allowed and predicting no change gives 0.44. That supports a large change's direction, and not its size. The other quantities are unchecked. No measured shift was compared for Ge. No measured shift was compared for Rb.", "limits": "There is no silicon channel, gate metal or fixed charge, and the layer was put at the interface by hand. The potentials have no explicit long-range electrostatics. PET-MAD's energies favour large dipoles more than r²SCAN's do, so it probably exaggerates differences between layers. The slab's free faces can set its gap. The melt's height is fixed by an assumed volume for each oxide, which the added thickness mostly repeats.", "note": "This is one small glass. Its step scatters from glass to glass by 0.6 to 1.2 V, depending on the layer, so only the mean of many is a prediction. A state's shares are as the DFT code divides it among the atoms, and another division would give other shares.", "zero_of_the_shifts": "The blank only adds HfO₂ to HfO₂, which should shift nothing, yet its vacuum step lies 0.26 ± 0.05 V from that of the stack with no layer, for an unknown cause. So the zero of these shifts is unsure by about that much, and those from the blank were mostly more negative than the measured ones.", "threshold_shift_of_all_cells_V": {"mean": -1.638, "standard_error": 0.102, "cells": 123, "mean_from_the_stack_with_no_layer": -1.373}, "r2SCAN": {"vacuum_step_hafnia_less_silica_eV": -1.382, "slab_gap_eV": 3.307, "highest_filled_state_shares": {"O": 0.93, "Si": 0.05, "Hf": 0.0, "Rb": 0.02, "Ge": 0.0}, "lowest_empty_state_shares": {"O": 0.39, "Si": 0.0, "Hf": 0.61, "Rb": 0.0, "Ge": 0.0}, "threshold_shift_V": -0.138, "largest_force_left_eV_per_angstrom": 0.087, "dopants": {"Ge": {"effective_coordination_number": 3.89, "oxygen_bond_angstrom": 1.768, "share_of_its_oxygens_on_Si": 0.12, "share_of_its_oxygens_on_Hf": 0.75}, "Rb": {"effective_coordination_number": 6.08, "oxygen_bond_angstrom": 2.978, "share_of_its_oxygens_on_Si": 0.56, "share_of_its_oxygens_on_Hf": 0.41}}, "Si_O_Si_bridges": 46, "oxygens_on_one_Si": 4, "O_O_bonds": 0}, "structure_from_the_learned_potentials": {"cell_angstrom": [10.5, 10.5, 30.0], "elements": "O Si O Si O O O Si O O Si Si O O Si Si O Si O Si O O O O O O Si O O Si Si O Si O O O O O O O O O Si O Si Si Si Si O O O O O O O O Si Si O O O O Si Si O O Si O O O O Si O O Hf O Hf O O O O O O O Hf Hf O Hf O O O O O O O O O O O Hf O Hf O O O Hf Hf O Hf O Hf O O O O Hf O O O O O Hf Hf Hf O Hf O Hf O O O O O Hf Hf O Hf Hf Hf O Hf O Hf O O Rb O O Rb O Rb O Rb O Ge Rb Rb Ge O", "tags": "100110101110011100010110001110011100100000011001011110001000101100111110121121111111111222122111222222212111222122212121222111112221211222211122111111111111111", "positions_angstrom": [[5.66, 1.076, 12.567], [8.084, 5.656, 6.92], [2.458, 1.23, 8.117], [0.896, 1.453, 12.27], [4.143, 6.288, 10.287], [4.621, 7.228, 5.826], [2.583, 3.199, 10.117], [8.967, 0.831, 7.505], [3.797, 7.409, 12.758], [6.166, 8.097, 10.828], [3.038, 3.484, 11.647], [7.81, 8.662, 7.122], [7.625, 8.585, 8.755], [8.223, 6.427, 10.914], [3.175, 6.484, 11.579], [6.654, 9.261, 9.835], [8.011, 5.58, 8.549], [2.859, 3.557, 6.088], [8.404, 7.239, 6.594], [7.233, 7.293, 11.774], [5.014, 1.647, 7.563], [8.228, 8.331, 12.535], [9.947, 2.21, 12.035], [6.356, 9.006, 6.49], [0.539, 3.223, 8.285], [4.599, 8.04, 8.289], [5.938, 2.376, 11.602], [9.376, 4.258, 10.548], [5.056, 6.961, 15.125], [5.016, 5.669, 6.24], [3.93, 6.607, 8.715], [7.478, 10.285, 10.799], [1.232, 7.392, 9.538], [2.766, 5.021, 12.119], [9.648, 1.973, 6.556], [4.716, 5.544, 7.818], [1.239, 0.837, 10.732], [10.43, 6.488, 9.273], [6.643, 5.344, 6.156], [5.637, 10.237, 9.079], [2.336, 6.854, 8.473], [2.965, 3.714, 7.699], [6.07, 1.26, 8.71], [7.369, 3.023, 11.926], [5.163, 7.551, 13.689], [10.417, 3.417, 6.766], [4.815, 8.59, 6.76], [8.474, 9.847, 11.995], [9.85, 0.458, 8.799], [9.903, 9.771, 11.284], [7.994, 0.168, 13.321], [2.131, 2.524, 12.56], [1.804, 7.205, 11.064], [3.967, 4.629, 5.493], [7.546, 1.38, 8.063], [0.984, 8.976, 9.365], [6.364, 0.131, 13.684], [3.644, 0.997, 6.975], [3.87, 9.921, 6.544], [9.304, 4.615, 6.536], [4.64, 3.313, 11.924], [1.226, 3.705, 5.784], [9.074, 5.654, 9.79], [8.98, 3.547, 12.02], [8.76, 9.914, 6.717], [3.258, 1.998, 5.728], [0.254, 10.299, 9.975], [5.703, 9.139, 13.646], [5.866, 2.15, 10.012], [9.069, 4.356, 13.355], [0.846, 0.476, 13.504], [2.073, 2.758, 8.651], [3.387, 4.825, 18.658], [3.187, 9.136, 22.686], [8.394, 3.962, 18.859], [8.359, 7.822, 20.828], [1.434, 8.022, 22.971], [10.194, 5.426, 18.555], [1.116, 0.208, 19.919], [1.413, 7.752, 20.818], [5.215, 2.042, 17.297], [10.167, 2.744, 18.846], [5.021, 9.688, 17.143], [1.421, 5.259, 20.358], [2.963, 1.225, 20.348], [3.256, 6.199, 20.344], [6.281, 0.814, 15.143], [10.185, 0.109, 24.074], [8.434, 4.206, 24.5], [4.932, 4.206, 24.507], [6.26, 9.997, 19.79], [8.436, 1.4, 24.449], [1.437, 9.46, 24.498], [4.946, 7.637, 20.78], [2.949, 2.377, 18.753], [1.128, 4.127, 16.844], [10.184, 9.136, 22.684], [8.433, 9.458, 24.5], [4.934, 6.649, 24.45], [3.186, 5.356, 24.076], [10.182, 1.359, 22.489], [3.187, 0.105, 24.076], [1.432, 6.65, 24.443], [8.463, 2.624, 20.916], [1.43, 1.402, 24.446], [10.184, 1.51, 20.406], [10.185, 6.619, 20.297], [8.444, 5.319, 20.391], [6.685, 0.107, 24.076], [3.187, 3.886, 22.685], [8.433, 2.771, 22.974], [7.662, 10.311, 17.451], [6.681, 3.887, 22.686], [3.186, 1.359, 22.494], [4.935, 9.457, 24.503], [1.506, 3.886, 18.831], [6.679, 6.61, 22.494], [3.201, 7.529, 18.778], [6.682, 9.138, 22.684], [1.439, 2.589, 20.872], [10.184, 6.608, 22.49], [8.433, 8.022, 22.974], [6.683, 5.355, 24.078], [1.598, 8.984, 18.914], [4.947, 5.031, 20.629], [8.164, 9.066, 19.11], [6.705, 7.626, 18.728], [4.885, 8.744, 18.905], [1.437, 4.208, 24.5], [3.186, 6.609, 22.492], [4.938, 1.4, 24.452], [6.504, 4.883, 18.66], [8.436, 6.647, 24.444], [4.984, 3.473, 18.879], [6.595, 6.247, 20.326], [10.186, 3.884, 22.685], [4.934, 8.019, 22.975], [1.436, 2.77, 22.972], [10.186, 5.356, 24.073], [10.278, 6.554, 15.779], [6.896, 1.25, 20.434], [4.926, 2.192, 20.601], [4.934, 2.769, 22.977], [6.683, 1.361, 22.492], [8.69, 0.149, 20.221], [7.674, 7.591, 15.866], [6.313, 6.616, 12.901], [8.676, 4.23, 16.838], [2.688, 6.581, 16.216], [7.017, 2.446, 18.896], [9.52, 1.914, 15.164], [1.654, 9.354, 17.112], [6.571, 4.285, 14.643], [3.468, 9.975, 19.622], [10.183, 5.167, 16.71], [0.604, 8.231, 13.699], [2.745, 0.933, 15.733], [6.106, 0.551, 16.918], [10.053, 8.227, 18.917]]}, "structure_after_r2SCAN": {"cell_angstrom": [10.5, 10.5, 30.0], "elements": "O Si O Si O O O Si O O Si Si O O Si Si O Si O Si O O O O O O Si O O Si Si O Si O O O O O O O O O Si O Si Si Si Si O O O O O O O O Si Si O O O O Si Si O O Si O O O O Si O O Hf O Hf O O O O O O O Hf Hf O Hf O O O O O O O O O O O Hf O Hf O O O Hf Hf O Hf O Hf O O O O Hf O O O O O Hf Hf Hf O Hf O Hf O O O O O Hf Hf O Hf Hf Hf O Hf O Hf O O Rb O O Rb O Rb O Rb O Ge Rb Rb Ge O", "tags": "100110101110011100010110001110011100100000011001011110001000101100111110121121111111111222122111222222212111222122212121222111112221211222211122111111111111111", "positions_angstrom": [[5.624, 1.07, 12.388], [8.084, 5.656, 6.92], [2.458, 1.23, 8.117], [0.858, 1.494, 12.232], [4.142, 6.288, 10.288], [4.621, 7.228, 5.826], [2.567, 3.226, 10.112], [8.967, 0.831, 7.505], [3.773, 7.448, 12.738], [6.158, 8.123, 10.828], [3.016, 3.515, 11.639], [7.81, 8.662, 7.122], [7.625, 8.585, 8.755], [8.21, 6.461, 10.913], [3.168, 6.499, 11.57], [6.662, 9.272, 9.831], [8.011, 5.58, 8.549], [2.859, 3.557, 6.088], [8.404, 7.239, 6.594], [7.223, 7.325, 11.778], [5.014, 1.647, 7.563], [8.22, 8.367, 12.534], [9.908, 2.221, 11.967], [6.356, 9.006, 6.49], [0.539, 3.223, 8.285], [4.599, 8.04, 8.289], [5.921, 2.435, 11.54], [9.358, 4.286, 10.55], [5.01, 7.099, 15.128], [5.016, 5.669, 6.24], [3.93, 6.607, 8.715], [7.505, 10.302, 10.764], [1.229, 7.394, 9.53], [2.752, 5.046, 12.132], [9.648, 1.973, 6.556], [4.716, 5.544, 7.818], [1.232, 0.858, 10.711], [10.43, 6.488, 9.273], [6.643, 5.344, 6.156], [5.637, 10.237, 9.079], [2.336, 6.854, 8.473], [2.965, 3.714, 7.699], [6.07, 1.26, 8.71], [7.341, 3.072, 11.912], [5.131, 7.629, 13.672], [10.417, 3.417, 6.766], [4.815, 8.59, 6.76], [8.476, 9.877, 11.981], [9.85, 0.458, 8.799], [9.909, 9.771, 11.278], [7.951, 0.211, 13.284], [2.095, 2.558, 12.544], [1.798, 7.212, 11.054], [3.967, 4.629, 5.493], [7.546, 1.38, 8.063], [0.984, 8.976, 9.365], [6.308, 0.213, 13.572], [3.644, 0.997, 6.975], [3.87, 9.921, 6.544], [9.304, 4.615, 6.536], [4.618, 3.351, 11.894], [1.226, 3.705, 5.784], [9.063, 5.678, 9.795], [8.958, 3.569, 12.011], [8.76, 9.914, 6.717], [3.258, 1.998, 5.728], [0.256, 10.3, 9.968], [5.663, 9.216, 13.59], [5.87, 2.224, 9.953], [9.073, 4.345, 13.362], [0.783, 0.526, 13.466], [2.073, 2.758, 8.651], [3.156, 5.081, 18.429], [2.961, 9.38, 22.439], [8.177, 4.198, 18.65], [8.127, 8.072, 20.592], [1.209, 8.266, 22.725], [9.99, 5.662, 18.304], [0.898, 0.477, 19.623], [1.198, 8.0, 20.567], [5.032, 2.341, 17.028], [9.948, 2.979, 18.614], [4.805, 10.005, 16.94], [1.192, 5.511, 20.122], [2.744, 1.466, 20.099], [3.03, 6.461, 20.097], [6.151, 1.023, 14.953], [9.96, 0.352, 23.828], [8.208, 4.45, 24.254], [4.707, 4.45, 24.261], [6.033, 10.246, 19.566], [8.211, 1.644, 24.203], [1.211, 9.704, 24.252], [4.718, 7.887, 20.536], [2.756, 2.621, 18.514], [0.932, 4.296, 16.619], [9.958, 9.38, 22.438], [8.208, 9.702, 24.254], [4.708, 6.893, 24.204], [2.96, 5.6, 23.83], [9.956, 1.603, 22.243], [2.961, 0.349, 23.83], [1.206, 6.894, 24.197], [8.244, 2.883, 20.663], [1.205, 1.646, 24.2], [9.962, 1.744, 20.165], [9.97, 6.865, 20.039], [8.238, 5.583, 20.147], [6.459, 0.35, 23.83], [2.962, 4.13, 22.439], [8.207, 3.014, 22.728], [7.466, 10.594, 17.267], [6.455, 4.131, 22.44], [2.961, 1.603, 22.248], [4.71, 9.701, 24.257], [1.292, 4.113, 18.617], [6.454, 6.854, 22.248], [2.988, 7.777, 18.524], [6.456, 9.382, 22.438], [1.216, 2.836, 20.621], [9.959, 6.852, 22.244], [8.208, 8.265, 22.728], [6.458, 5.599, 23.832], [1.384, 9.229, 18.655], [4.723, 5.285, 20.385], [7.944, 9.314, 18.9], [6.486, 7.884, 18.492], [4.67, 8.999, 18.663], [1.212, 4.452, 24.254], [2.96, 6.853, 22.246], [4.712, 1.644, 24.206], [6.297, 5.133, 18.44], [8.21, 6.891, 24.198], [4.762, 3.73, 18.649], [6.378, 6.505, 20.08], [9.96, 4.128, 22.438], [4.709, 8.263, 22.729], [1.211, 3.014, 22.726], [9.96, 5.6, 23.827], [10.12, 6.719, 15.541], [6.673, 1.496, 20.198], [4.702, 2.446, 20.364], [4.708, 3.013, 22.73], [6.458, 1.605, 22.246], [8.463, 0.398, 20.004], [7.678, 7.917, 15.662], [6.289, 6.681, 12.914], [8.476, 4.414, 16.627], [2.55, 6.7, 16.011], [6.788, 2.691, 18.663], [9.483, 1.961, 15.179], [1.446, 9.594, 16.855], [6.5, 4.372, 14.605], [3.244, 10.214, 19.396], [9.989, 5.326, 16.459], [0.675, 8.343, 13.63], [2.654, 1.156, 15.533], [5.925, 0.833, 16.716], [9.826, 8.475, 18.676]]}, "run_times": ["melt and quench of 2 cells with the learned potential PET-MAD, 64 runs (159 atoms): 2,054 to 6,371 s each on 4 vCPUs (AMD EPYC, Intel Xeon).", "r²SCAN relaxation, 125 runs (159 atoms): 105 to 773 s each on 16 vCPUs (AMD EPYC, Intel Xeon).", "HSE06 single point, 4 runs (159 atoms): 440 to 1,208 s each on 16 vCPUs (AMD EPYC, Intel Xeon)."]}